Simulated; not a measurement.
{"formula": "CaYIrAg", "space_group": "P4mm", "property": "orbital make-up of the electronic states", "method": {"name": "r²SCAN, with Löwdin's projections of the states", "program": "our DFT code", "known_error": "In our tests on 61 crystals, our DFT code and VASP agreed within 0.05 eV on a centre and 1 point on a share nine times in ten, but another choice of orbitals often changes a share by 10 to 60% of itself, and typically moves a centre by 0.1 eV, or by 0.3 for an early metal's d and 0.7 for a metal's p."}, "notes": ["Our DFT code projects the states on free atoms' orbitals, made orthogonal by Löwdin's method, and our own script averages over energy, so counts and shares are approximate.", "A shell's centre is the mean energy of the middle 80% of its filled states, over all its element's atoms, and its marks are the means around their 10% and 90% points. Its count includes its share of the bonds, so a formally empty shell has one too.", "Energies are from the Fermi level, and states are counted down to −12 eV, or −17 for Y 4d. A shell may have gaps between its marks, so its centre is a mean and needn't be a level. Weight in a distant band can pull a mark far out, and the centre too.", "Densities of states are of both spins, and are converged to about 5%, except beside narrow peaks and in dips. Those at the Fermi level are averaged over about 0.1 eV, so beside a steep edge they take in its tail.", "The rest of the states lies in shells that aren't named, such as most elements' outer s, or in no orbital, as between the atoms. Most metals' empty p shells aren't projected on, so their neighbours' counts and shares take in part of that weight.", "The empty d shell of Ca is projected on for the shares, and not for the counts.", "The d shells of Ca and Y are wide enough to take in part of the neighbours' states, so their weight in the filled states and at the Fermi level can be too high.", "These states are calculated without spin–orbit coupling, which would split Ir 5d."], "caution": "The crystal's structure or ground state is in some doubt; see the notes after the results.", "values": {"filled_shells": {"Y 4d": {"electrons_per_atom": 2.2, "centre_eV": -2.53, "lower_mark_eV": -4.7, "upper_mark_eV": -0.5}, "Ir 5d": {"electrons_per_atom": 8.3, "centre_eV": -2.38, "lower_mark_eV": -3.4, "upper_mark_eV": -1.5}, "Ag 4d": {"electrons_per_atom": 9.8, "centre_eV": -5.2, "lower_mark_eV": -5.5, "upper_mark_eV": -4.7}}, "states_at_the_fermi_level_per_eV_per_atom": 0.55, "mean_states_per_eV_per_atom_in_ranges_from_the_fermi_level": {"−1.5 to 0 eV": 0.37, "−0.3 to 0 eV": 0.52, "0 to 0.3 eV": 0.61, "0 to 1.5 eV": 0.57}, "shares_at_the_fermi_level_percent": {"Y 4d": 26, "Ir 5d": 20, "Ca 3d": 16, "Ag 4d": 1, "the rest": 36}, "states_at_the_fermi_level_per_eV_per_atom_of_its_element": {"Ca 3d": 0.35, "Y 4d": 0.57, "Ir 5d": 0.44, "Ag 4d": 0.032}}, "structure": {"cell": {"a": 3.457, "c": 7.414}, "sites": [["Ca", "1a", 0, 0, 0], ["Y", "1a", 0, 0, 0.4499], ["Ir", "1b", 0.5, 0.5, 0.247], ["Ag", "1b", 0.5, 0.5, 0.7199]], "relaxed_in": "r²SCAN", "starting_structure": "a calculated one from the Alexandria database"}, "ground_state": {"method": "r²SCAN", "program": "our DFT code", "energy_above_hull_meV_per_atom": 95, "magnetic_order": "ferromagnetic", "kind_of_order_is_decided_in_this_method": false}, "notes_on_the_results": {"notes": ["Within 1.5 eV of the Fermi level the density of states, per eV and atom and averaged over about 0.1 eV, is highest (0.71) at the upper end of that range. Within 1.5 eV of the Fermi level it is lowest (0.26) at −0.75 eV.", "The remaining notes are on the crystal's structure and ground state.", "The magnetic order is undecided, since the lowest states are too close to rank with confidence. DFT often gives a metal weak moments that the real one lacks, so this one's may not be real."]}, "run_times": {"this_property": ["Our DFT code, r²SCAN single point with density of states, 2 runs (4 atoms, 500 k-points, 3,249-point k-mesh for the density of states, spin-polarised): 90 s each on 4 vCPUs (AMD EPYC).", "Our DFT code, r²SCAN single point with density of states, 2 runs (4 atoms, 2,048 k-points, 3,249-point k-mesh for the density of states, spin-polarised): 59 to 63 s each on 16 vCPUs (AMD EPYC).", "Together these used 45 vCPU-minutes.", "Of these, the runs added for the analysis of the shells (methods run: r²SCAN) used 23 vCPU-minutes.", "Of these, the runs added for the analysis of the Fermi level (methods run: r²SCAN) used 22 vCPU-minutes.", "A calculation may also rest on runs that weren't added for it."]}}